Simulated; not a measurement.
{"formula": "AgNb3O8", "space_group": "Ibam", "property": "point defect", "of": {"defect": "Ag vacancy"}, "method": {"name": "HSE06 supercell at one k-point, with the atoms held where r²SCAN left them after a search in PBEsol, and corrected for its size", "program": "VASP 6.6.1, with our DFT code for the band gap and the permittivities, and pydefect 0.10.1 for the correction", "known_error": "This sort of defect wasn't checked systematically, but donors' levels deeper than 0.1 eV were 0.3 eV from measured ones on average, and anion vacancies' 0.5 eV."}, "notes": ["Charges from +1 to −1 were calculated, in a supercell of 96 atoms whose images lie 10.2 Å apart. There, at one k-point, VASP relaxed eight defect structures with PBEsol, and then, with r²SCAN, the best at each charge that the defect held. A relaxation stops, often at its first step in the second functional, once it is predicted to gain under 4 meV more in the first or 8 meV in the second, and that gain is counted. One that runs out of steps may have up to 50 meV left. The size correction (after Kumagai and Oba) uses a static permittivity of 24 to 75 by axis.", "In such a compound of Nb, HSE06's gap may be too wide as well as too narrow, and the levels' depths err with it.", "The remaining notes are on the crystal's structure and ground state.", "The measured crystal that matches it was made under high pressure, and may be only metastable at normal pressure.", "A real form can lie above another if it is made at high pressure or temperature. DFT can also misrank two forms, as r²SCAN puts rutile above anatase, and hcp Co above bcc.", "r²SCAN puts Cu's and Ag's filled d levels too high, so such a compound's gap is typically 0.8 to 1.5 eV too narrow, and can close."], "caution": "Some of these results are doubtful; see the notes after them.", "structure": {"cell": {"a": 7.399, "b": 10.355, "c": 7.049}, "sites": [["Ag", "4a", 0, 0, 0.25], ["Nb", "4b", 0.5, 0, 0.25], ["Nb", "8j", 0.245, 0.2338, 0], ["O", "8j", 0.0125, 0.1682, 0], ["O", "8j", 0.1094, 0.5746, 0], ["O", "16k", 0.1925, 0.3581, 0.1994]], "relaxed_in": "r²SCAN", "starting_structure": "a measured one from the Crystallography Open Database"}, "values": {"host_band_gap_eV": 3.04, "stable_charges": null, "transition_levels": [{"charges": "0/-1", "above_valence_band_eV": null, "below_conduction_band_eV": null}]}, "ground_state": {"method": "r²SCAN", "program": "our DFT code", "energy_above_hull_meV_per_atom": 9, "magnetic_order": "none"}, "notes_on_the_results": {"notes": ["VASP then ran HSE06 on two of the defect's structures and on the perfect cell, with the atoms held. Those are the states that were stable in r²SCAN or might become so, and the hybrid hasn't tested any other charge. The valence-band top is the perfect cell's highest level, moved by r²SCAN's step from its k-point to the true top, and the gap of 3.0 eV is HSE06's by our DFT code.", "The study in r²SCAN has these doubts. A hole traps itself beside it by 0.58 eV, and in the perfect crystal by 0.47 eV, so the defect hardly binds it, and the energy and levels at a charge of 0 aren't counted. The hybrid ran only on its structures, so a level beside a charge of 0 isn't settled here either.", "As the Fermi level rises through the gap, the defect's charge seems to go from 0 to −1. (0/−1) isn't settled, and came out 0.41 eV above the valence-band top and 2.63 eV below the conduction-band bottom. No positive state was found to be stable in the gap (but no starting structure put a second hole into the first one's distortion).", "Counting from the valence-band top, the study from r²SCAN's energies, in the same gap, has (0/−1) at 0.58 eV. Not all of that study's levels are settled.", "At a charge of −1, its 8 nearest O (at first 2.48 to 2.73 Å away) move about 0.05 Å outwards. At a charge of 0, with one unpaired electron and 49% of the atoms' spin on one Ag, its 8 nearest O (at first 2.48 to 2.73 Å away) move about 0.05 Å outwards.", "The study in r²SCAN traps a hole 0.58 eV from the valence-band top, at a charge of 0. Methods can differ by half an eV or more on such a carrier, even on one structure.", "The remaining notes are on the crystal's structure and ground state.", "The crystal lies 9 meV per atom above another structure of this formula, one built by analogy with a form of AgTa₃O₈, in space group P2_1/c."]}, "run_times": {"this_property": ["Our DFT code, r²SCAN single point (24 atoms, 45 k-points): 9 s on 4 vCPUs (Intel Xeon).", "Our DFT code, HSE06 single point with band energies (24 atoms, 45 k-points, bands at 2 k-points): 2.2 min on 16 vCPUs (Intel Xeon).", "Our DFT code, r²SCAN single point with band energies (24 atoms, 4×4×4 k-mesh, bands at 4 k-points): 19 s on 4 vCPUs (Intel Xeon).", "Our DFT code, r²SCAN DFPT Γ-point phonons, permittivity and Born charges with their ground state (24 atoms, 72 k-points, 192-point k-mesh for the field's response in a reduced basis): 39 min on 16 vCPUs (Intel Xeon).", "pydefect, finite-size charge corrections, 15 runs: 2 to 4 s each on 4 vCPUs, summing to 41 s.", "Its runs, timed or not, include those on the perfect crystal, and the semilocal search for the defect's structures."]}}